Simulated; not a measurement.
{"material": "YScO₃/Sr₀.₅Ca₀.₅ZrO₃ on YScO₃(001)", "family": "junctions of perovskite oxides", "design": {"substrate": "YScO3", "face": "001", "first": "YScO3", "second": "Sr0.5Ca0.5ZrO3"}, "junction": "YScO₃/Sr₀.₅Ca₀.₅ZrO₃ on YScO₃(001)", "structure": "perovskite", "substrate": "YScO₃", "face": "(001)", "method": {"program": "dft", "version": "0.2.0 for most permittivities and relaxations of superlattices", "settings": "PAW at 520 eV. Each layer is relaxed in r²SCAN as a strained bulk crystal. Its band edges are those of a dielectric-dependent hybrid, which is PBE0 with its share of exact exchange set once to the inverse of the layer's electronic permittivity in r²SCAN. r²SCAN adds the shifts from a finer k-mesh and from spin–orbit coupling. The potentials at the atoms of an r²SCAN superlattice line up the two layers, whose middles are held while the interfaces relax, and the barriers are the mean of its two interfaces'."}, "check_against_measurements": {"summary": "The barrier for holes was compared with five measured junctions (Schafranek et al., 2011; Treske et al., 2015; Baniecki et al., 2017; Kim et al., 2019; Hoffmann et al., 2026), which are too few for a verdict. Two of the five are photoemission values that their authors think 0.3 and 0.4 eV too small, and two more junctions were left out since laboratories disagree. Its mean error was 0.58 eV in a value, more than the measured values' mean size of 0.34 eV, and 0.43 eV in a change between two junctions, which beats predicting no change (0.73 eV) only through one of the five. Two barriers calculated as 1.1 eV were measured as 0.16 and 0.30 eV, and one calculated as −0.54 eV as 0.15 eV. HSE06, which hadn't been chosen beforehand, did better on the same five, with 0.37 eV in a value and 0.16 eV in a change. The barrier for electrons did worse than predicting no change, with a mean error of 1.2 eV on six junctions, whose values were derived from valence offsets and gaps, or from tunnelling fits that their authors call underestimates (Kim et al., 2017 and 2019; Cho et al., 2021). Alloys and the gaps are unchecked.", "properties": {"barrier for holes": {"bar": "missed, with too few cases, an error in a change of 0.43 eV, against a bar of 0.35 and 0.73 for predicting no change, and an error in a value of 0.58 eV, against a bar of 0.17", "least_change_taken_as_resolved": "0.75 eV"}}, "failed": {"barrier for electrons": "an error in a change of 0.83 eV, against a bar of 0.13 and 0.27 for predicting no change"}}, "warnings": "An alloy is one small ordered cell, the interfaces are undoped, and the atoms don't vibrate. Whether a layer could be grown, or would relax its strain, separate or take another structure, is untested. Each bulk layer keeps a centre of inversion, so a ferroelectric is calculated unpolarised. The superlattice's free planes can polarise. In five junctions with a titanate, barring their moves in the plane changed the r²SCAN line-up by up to 0.05 eV. Relaxed in the DFT code's r²SCAN, eleven alloys' lattice constants lay from 0.1% below to 0.8% above the interpolated ones, so an alloy's strains can be out by that much. Two B cations in equal amounts are in rock-salt order, whose gap may be far from a random alloy's. The layers share an AO plane at one interface and a BO₂ plane at the other, and the barriers are the mean of the two. Those planes leave no charge even where the cations' valences differ, so any electron gas is left out.", "definitions": "The barrier for electrons is the second layer's conduction edge less the first's, and that for holes is the first's valence edge less the second's. Of the four methods, the last is the result, and the only one that the check against measurements speaks of. The substrate only sets the lattice in the plane. Strain is positive under tension, against a lattice that in an alloy is interpolated linearly between calculated ones.", "barriers_from_the_first_layer_into_the_second_eV": {"r²SCAN": {"electrons": -1.203, "holes": 0.539}, "HSE06": {"electrons": -1.459, "holes": 0.596}, "dielectric-dependent hybrid": {"electrons": -1.43, "holes": 0.613}, "that hybrid with spin–orbit coupling": {"electrons": -1.431, "holes": 0.607}}, "calculated_alignment": "staggered (type II)", "layers": [{"material": "YScO₃", "is_an_ordered_model_of_an_alloy": false, "strains_along_the_cell_vectors_in_the_plane_percent": [0.0, 0.0], "principal_strains_in_the_plane_percent": [0.0, 0.0], "strain_along_the_growth_percent": 0.3, "mean_bonds_A": {"Sc–O": 2.1}, "mean_B_O_B_angles_degrees": {"in the plane": 141.5, "across the plane": 136.8}, "electronic_permittivity_r2scan": 4.35, "share_of_exact_exchange": 0.23, "orbitals_of_the_edges_r2scan": {"valence": {"O 2p": 0.987, "Y 4d": 0.008}, "conduction": {"O 2p": 0.058, "Sc 3d": 0.831, "Y 4d": 0.11}}, "gap_eV": {"r²SCAN": 4.918, "HSE06": 6.171, "dielectric-dependent hybrid": 6.722, "that hybrid with spin–orbit coupling": 6.718}, "structure_before_relaxing_A": {"symbols": ["O", "O", "O", "O", "O", "O", "O", "O", "O", "O", "O", "O", "Sc", "Sc", "Sc", "Sc", "Y", "Y", "Y", "Y"], "cell": [[5.574, 0.0, 0.0], [0.0, 5.574, 0.0], [0.0, 0.0, 7.883]], "positions": [[1.25415, 1.53285, -0.197071], [4.04115, 1.25415, 0.197071], [1.53285, 4.31985, -0.197071], [4.31985, 4.04115, 0.197071], [0.278706, 0.0, 1.97075], [2.508294, 2.787, 1.97075], [1.25415, 1.53285, 4.138571], [4.04115, 1.25415, 3.744429], [1.53285, 4.31985, 4.138571], [4.31985, 4.04115, 3.744429], [-0.278706, 0.0, 5.91225], [3.065706, 2.787, 5.91225], [0.0, 0.0, 0.0], [2.787, 2.787, 0.0], [0.0, 0.0, 3.9415], [2.787, 2.787, 3.9415], [2.787, 0.0, 1.97075], [0.0, 2.787, 1.97075], [2.787, 0.0, 5.91225], [0.0, 2.787, 5.91225]]}, "structure_after_relaxing_A": {"symbols": ["O", "O", "O", "O", "O", "O", "O", "O", "O", "O", "O", "O", "Sc", "Sc", "Sc", "Sc", "Y", "Y", "Y", "Y"], "cell": [[5.574, 0.0, 0.0], [0.0, 5.574, 0.0], [0.0, 0.0, 7.906434]], "positions": [[1.086881, 1.703846, 7.373355], [3.873881, 1.083154, 0.53308], [1.700119, 4.490846, 7.373355], [4.487119, 3.870154, 0.53308], [0.717522, 0.310074, 1.976609], [2.069478, 3.097074, 1.976609], [1.086881, 1.703846, 4.486297], [3.873881, 1.083154, 3.420137], [1.700119, 4.490846, 4.486297], [4.487119, 3.870154, 3.420137], [4.856478, -0.310074, 5.929826], [3.504522, 2.476926, 5.929826], [0.0, 0.0, 0.0], [2.787, 2.787, 0.0], [-0.0, 0.0, 3.953217], [2.787, 2.787, 3.953217], [2.878202, -0.311174, 1.976609], [-0.091202, 2.475826, 1.976609], [2.695798, 0.311174, 5.929826], [0.091202, 3.098174, 5.929826]]}}, {"material": "Sr₀.₅Ca₀.₅ZrO₃", "is_an_ordered_model_of_an_alloy": true, "strains_along_the_cell_vectors_in_the_plane_percent": [-2.93, -2.93], "principal_strains_in_the_plane_percent": [-2.93, -2.93], "strain_along_the_growth_percent": 2.61, "mean_bonds_A": {"Zr–O": 2.083}, "mean_B_O_B_angles_degrees": {"in the plane": 146.7, "across the plane": 155.6}, "electronic_permittivity_r2scan": 4.27, "share_of_exact_exchange": 0.234, "orbitals_of_the_edges_r2scan": {"valence": {"O 2p": 0.986, "Zr 4p": 0.01}, "conduction": {"O 2p": 0.035, "Zr 4d": 0.964}}, "gap_eV": {"r²SCAN": 4.254, "HSE06": 5.309, "dielectric-dependent hybrid": 5.905, "that hybrid with spin–orbit coupling": 5.894}, "structure_before_relaxing_A": {"symbols": ["O", "O", "O", "O", "O", "O", "O", "O", "O", "O", "O", "O", "Zr", "Zr", "Zr", "Zr", "Sr", "Ca", "Sr", "Ca"], "cell": [[5.574, 0.0, 0.0], [0.0, 5.574, 0.0], [0.0, 0.0, 8.265969]], "positions": [[1.25415, 1.53285, -0.20666], [4.04115, 1.25415, 0.20666], [1.53285, 4.31985, -0.20666], [4.31985, 4.04115, 0.20666], [0.278686, 0.0, 2.066492], [2.508314, 2.787, 2.066492], [1.25415, 1.53285, 4.339644], [4.04115, 1.25415, 3.926325], [1.53285, 4.31985, 4.339644], [4.31985, 4.04115, 3.926325], [-0.278686, 0.0, 6.199477], [3.065686, 2.787, 6.199477], [0.0, 0.0, 0.0], [2.787, 2.787, 0.0], [0.0, 0.0, 4.132984], [2.787, 2.787, 4.132984], [2.787, 0.0, 2.066492], [0.0, 2.787, 2.066492], [2.787, 0.0, 6.199477], [0.0, 2.787, 6.199477]]}, "structure_after_relaxing_A": {"symbols": ["O", "O", "O", "O", "O", "O", "O", "O", "O", "O", "O", "O", "Zr", "Zr", "Zr", "Zr", "Sr", "Ca", "Sr", "Ca"], "cell": [[5.574, 0.0, 0.0], [0.0, 5.574, 0.0], [0.0, 0.0, 8.332276]], "positions": [[1.054001, 1.732604, 7.889162], [3.835023, 1.049943, 0.20111], [1.738977, 4.524057, 8.131166], [4.519999, 3.841396, 0.443114], [0.343244, 0.276995, 2.083069], [2.325776, 2.773104, 2.083069], [1.054001, 1.732604, 4.609251], [3.835023, 1.049943, 3.965028], [1.738977, 4.524057, 4.367248], [4.519999, 3.841396, 3.723024], [5.230756, -0.276995, 6.249207], [3.248224, 2.800896, 6.249207], [0.0, -0.0, -0.0], [2.787, 2.787, -0.0], [-0.0, -0.0, 4.166138], [2.787, 2.787, 4.166138], [2.830472, -0.183288, 2.083069], [0.014964, 2.611026, 2.083069], [2.743528, 0.183288, 6.249207], [-0.014964, 2.962974, 6.249207]]}}], "superlattice": {"thicknesses_A": {"Sr₀.₅Ca₀.₅ZrO₃": 22.9, "YScO₃": 25.7}, "atoms_held": [1, 3, 6, 8, 11, 14, 17, 20, 23, 26, 29, 31, 34, 36, 39, 42, 45, 48, 51, 53, 56, 59, 63, 66, 70, 73, 76, 79, 82, 85, 89, 92, 95, 98, 102, 105, 108, 111, 115, 118], "structure_before_relaxing_A": {"symbols": ["O", "O", "O", "O", "O", "O", "O", "O", "O", "O", "O", "O", "O", "O", "O", "O", "O", "O", "O", "O", "O", "O", "O", "O", "O", "O", "O", "O", "O", "O", "O", "O", "O", "Zr", "Zr", "Zr", "Zr", "Zr", "Zr", "Zr", "Zr", "Zr", "Zr", "Zr", "Sr", "Sr", "Sr", "Ca", "Ca", "Ca", "Sr", "Sr", "Ca", "Ca", "Ca", "O", "O", "O", "O", "O", "O", "O", "O", "O", "O", "O", "O", "O", "O", "O", "O", "O", "O", "O", "O", "O", "O", "O", "O", "O", "O", "O", "O", "O", "O", "O", "O", "O", "O", "O", "O", "O", "O", "O", "Sc", "Sc", "Sc", "Sc", "Sc", "Sc", "Sc", "Sc", "Sc", "Sc", "Sc", "Sc", "Sc", "Y", "Y", "Y", "Y", "Y", "Y", "Y", "Y", "Y", "Y", "Y", "Y", "Y"], "cell": [[5.574, 0.0, 0.0], [0.0, 5.574, 0.0], [0.0, 0.0, 48.609669]], "positions": [[1.054001, 1.732604, 48.166556], [1.054001, 1.732604, 7.889162], [1.054001, 1.732604, 16.221438], [3.835023, 1.049943, 8.533386], [3.835023, 1.049943, 16.865662], [1.738977, 4.524057, 48.40856], [1.738977, 4.524057, 8.131166], [1.738977, 4.524057, 16.463442], [4.519999, 3.841396, 8.77539], [4.519999, 3.841396, 17.107666], [0.343244, 0.276995, 2.083069], [0.343244, 0.276995, 10.415345], [0.343244, 0.276995, 18.747621], [2.325776, 2.773104, 2.083069], [2.325776, 2.773104, 10.415345], [2.325776, 2.773104, 18.747621], [1.054001, 1.732604, 4.609251], [1.054001, 1.732604, 12.941527], [1.054001, 1.732604, 21.273803], [3.835023, 1.049943, 3.965028], [3.835023, 1.049943, 12.297304], [3.835023, 1.049943, 20.62958], [1.738977, 4.524057, 4.367248], [1.738977, 4.524057, 12.699524], [1.738977, 4.524057, 21.0318], [4.519999, 3.841396, 3.723024], [4.519999, 3.841396, 12.0553], [4.519999, 3.841396, 20.387576], [5.230756, 5.297005, 6.249207], [5.230756, 5.297005, 14.581483], [3.248224, 2.800896, 6.249207], [3.248224, 2.800896, 14.581483], [3.248224, 2.800896, 22.913759], [-0.0, -0.0, 0.0], [-0.0, -0.0, 8.332276], [-0.0, -0.0, 16.664552], [2.787, 2.787, 8.332276], [2.787, 2.787, 16.664552], [-0.0, -0.0, 4.166138], [-0.0, -0.0, 12.498414], [-0.0, -0.0, 20.83069], [2.787, 2.787, 4.166138], [2.787, 2.787, 12.498414], [2.787, 2.787, 20.83069], [2.830472, 5.390712, 2.083069], [2.830472, 5.390712, 10.415345], [2.830472, 5.390712, 18.747621], [0.014964, 2.611026, 2.083069], [0.014964, 2.611026, 10.415345], [0.014964, 2.611026, 18.747621], [2.743528, 0.183288, 6.249207], [2.743528, 0.183288, 14.581483], [5.559036, 2.962974, 6.249207], [5.559036, 2.962974, 14.581483], [5.559036, 2.962974, 22.913759], [1.086881, 1.703846, 24.357288], [1.086881, 1.703846, 32.263722], [1.086881, 1.703846, 40.170156], [3.873881, 1.083154, 25.423447], [3.873881, 1.083154, 33.329881], [3.873881, 1.083154, 41.236315], [3.873881, 1.083154, 0.53308], [1.700119, 4.490846, 24.357288], [1.700119, 4.490846, 32.263722], [1.700119, 4.490846, 40.170156], [4.487119, 3.870154, 25.423447], [4.487119, 3.870154, 33.329881], [4.487119, 3.870154, 41.236315], [4.487119, 3.870154, 0.53308], [0.717522, 0.310074, 26.866976], [0.717522, 0.310074, 34.77341], [0.717522, 0.310074, 42.679844], [2.069478, 3.097074, 26.866976], [2.069478, 3.097074, 34.77341], [2.069478, 3.097074, 42.679844], [1.086881, 1.703846, 29.376664], [1.086881, 1.703846, 37.283098], [1.086881, 1.703846, 45.189532], [3.873881, 1.083154, 28.310504], [3.873881, 1.083154, 36.216938], [3.873881, 1.083154, 44.123372], [1.700119, 4.490846, 29.376664], [1.700119, 4.490846, 37.283098], [1.700119, 4.490846, 45.189532], [4.487119, 3.870154, 28.310504], [4.487119, 3.870154, 36.216938], [4.487119, 3.870154, 44.123372], [4.856478, 5.263926, 22.913759], [4.856478, 5.263926, 30.820193], [4.856478, 5.263926, 38.726627], [4.856478, 5.263926, 46.633061], [3.504522, 2.476926, 30.820193], [3.504522, 2.476926, 38.726627], [3.504522, 2.476926, 46.633061], [-0.0, -0.0, 24.890367], [-0.0, -0.0, 32.796801], [-0.0, -0.0, 40.703235], [2.787, 2.787, 24.890367], [2.787, 2.787, 32.796801], [2.787, 2.787, 40.703235], [2.787, 2.787, -0.0], [-0.0, -0.0, 28.843584], [-0.0, -0.0, 36.750018], [-0.0, -0.0, 44.656452], [2.787, 2.787, 28.843584], [2.787, 2.787, 36.750018], [2.787, 2.787, 44.656452], [2.878202, 5.262826, 26.866976], [2.878202, 5.262826, 34.77341], [2.878202, 5.262826, 42.679844], [5.482798, 2.475826, 26.866976], [5.482798, 2.475826, 34.77341], [5.482798, 2.475826, 42.679844], [2.695798, 0.311174, 22.913759], [2.695798, 0.311174, 30.820193], [2.695798, 0.311174, 38.726627], [2.695798, 0.311174, 46.633061], [0.091202, 3.098174, 30.820193], [0.091202, 3.098174, 38.726627], [0.091202, 3.098174, 46.633061]]}, "structure_after_relaxing_A": {"symbols": ["O", "O", "O", "O", "O", "O", "O", "O", "O", "O", "O", "O", "O", "O", "O", "O", "O", "O", "O", "O", "O", "O", "O", "O", "O", "O", "O", "O", "O", "O", "O", "O", "O", "Zr", "Zr", "Zr", "Zr", "Zr", "Zr", "Zr", "Zr", "Zr", "Zr", "Zr", "Sr", "Sr", "Sr", "Ca", "Ca", "Ca", "Sr", "Sr", "Ca", "Ca", "Ca", "O", "O", "O", "O", "O", "O", "O", "O", "O", "O", "O", "O", "O", "O", "O", "O", "O", "O", "O", "O", "O", "O", "O", "O", "O", "O", "O", "O", "O", "O", "O", "O", "O", "O", "O", "O", "O", "O", "O", "Sc", "Sc", "Sc", "Sc", "Sc", "Sc", "Sc", "Sc", "Sc", "Sc", "Sc", "Sc", "Sc", "Y", "Y", "Y", "Y", "Y", "Y", "Y", "Y", "Y", "Y", "Y", "Y", "Y"], "cell": [[5.574, 0.0, 0.0], [0.0, 5.574, 0.0], [0.0, 0.0, 48.609669]], "positions": [[1.124702, 1.619863, 48.072269], [1.054001, 1.732604, 7.889162], [1.053001, 1.737212, 16.235192], [3.835023, 1.049943, 8.533386], [3.86234, 1.080928, 16.917383], [1.665541, 4.425892, 48.108819], [1.738977, 4.524057, 8.131166], [1.748487, 4.534892, 16.446122], [4.519999, 3.841396, 8.77539], [4.512489, 3.850857, 17.093321], [0.352846, 0.251887, 2.08441], [0.343244, 0.276995, 10.415345], [0.386584, 0.244085, 18.758178], [2.308644, 2.826498, 2.092883], [2.325776, 2.773104, 10.415345], [2.28611, 2.841709, 18.765394], [1.037896, 1.73359, 4.597949], [1.054001, 1.732604, 12.941527], [1.152428, 1.652995, 21.338219], [3.829233, 1.046811, 3.94413], [3.835023, 1.049943, 12.297304], [3.853256, 1.054299, 20.539051], [1.723328, 4.518552, 4.399651], [1.738977, 4.524057, 12.699524], [1.762921, 4.52788, 21.325805], [4.512432, 3.84225, 3.748439], [4.519999, 3.841396, 12.0553], [4.557026, 3.83004, 20.326326], [5.219266, 5.303492, 6.254908], [5.230756, 5.297005, 14.581483], [3.245736, 2.787065, 6.251393], [3.248224, 2.800896, 14.581483], [3.408494, 2.532924, 22.835409], [-0.050492, -0.010462, 0.035701], [0.0, 0.0, 8.332276], [0.006814, -0.010692, 16.675729], [2.787, 2.787, 8.332276], [2.775949, 2.792093, 16.672966], [-0.00944, -0.006479, 4.184242], [0.0, 0.0, 12.498414], [-0.018643, -0.003307, 20.868707], [2.77348, 2.78242, 4.148498], [2.787, 2.787, 12.498414], [2.838306, 2.810473, 20.859349], [2.811671, 5.3594, 2.101256], [2.830472, 5.390712, 10.415345], [2.834957, 5.383104, 18.737779], [0.023611, 2.603147, 2.141151], [0.014964, 2.611026, 10.415345], [-0.00804, 2.567748, 18.700398], [2.740716, 0.188258, 6.254769], [2.743528, 0.183288, 14.581483], [5.553567, 2.964473, 6.248404], [5.559036, 2.962974, 14.581483], [5.664149, 3.027946, 22.959292], [1.185212, 1.622958, 24.336792], [1.086881, 1.703846, 32.263722], [1.090108, 1.702803, 40.170844], [3.92446, 1.081426, 25.33915], [3.873881, 1.083154, 33.329881], [3.885325, 1.087371, 41.241055], [3.7594, 0.948952, 0.226628], [1.780548, 4.511329, 24.371044], [1.700119, 4.490846, 32.263722], [1.701094, 4.487731, 40.165646], [4.507642, 3.868461, 25.408936], [4.487119, 3.870154, 33.329881], [4.488065, 3.87325, 41.235994], [4.611776, 3.743698, 0.423675], [0.735452, 0.29604, 26.850096], [0.717522, 0.310074, 34.77341], [0.736108, 0.306809, 42.678456], [2.07886, 3.091619, 26.845997], [2.069478, 3.097074, 34.77341], [2.069496, 3.098459, 42.680057], [1.100321, 1.689599, 29.369558], [1.086881, 1.703846, 37.283098], [1.105613, 1.68287, 45.205817], [3.894291, 1.088596, 28.25499], [3.873881, 1.083154, 36.216938], [3.89805, 1.082231, 44.1254], [1.693411, 4.471037, 29.38422], [1.700119, 4.490846, 37.283098], [1.705714, 4.475524, 45.215366], [4.492189, 3.867078, 28.291531], [4.487119, 3.870154, 36.216938], [4.492048, 3.872294, 44.111427], [4.912207, 5.308503, 22.83441], [4.855734, 5.261796, 30.810562], [4.856478, 5.263926, 38.726627], [4.891171, 5.249011, 46.627712], [3.509147, 2.468817, 30.809515], [3.504522, 2.476926, 38.726627], [3.502577, 2.501531, 46.615674], [0.059419, -0.029488, 24.871373], [0.0, 0.0, 32.796801], [0.007486, -0.001572, 40.700047], [2.788749, 2.787175, 24.872425], [2.787, 2.787, 32.796801], [2.787676, 2.787318, 40.703782], [2.845007, 2.775073, 0.032527], [0.009017, -0.008481, 28.826181], [0.0, 0.0, 36.750018], [0.029979, -0.016237, 44.639516], [2.794223, 2.784102, 28.825891], [2.787, 2.787, 36.750018], [2.792762, 2.784557, 44.658293], [2.908213, 5.261229, 26.801408], [2.878202, 5.262826, 34.77341], [2.901322, 5.260004, 42.682967], [5.486228, 2.464134, 26.848578], [5.482798, 2.475826, 34.77341], [5.483041, 2.470964, 42.674168], [2.728123, 0.333401, 22.93966], [2.692247, 0.305203, 30.814526], [2.695798, 0.311174, 38.726627], [2.713139, 0.322897, 46.666304], [0.098504, 3.094612, 30.807402], [0.091202, 3.098174, 38.726627], [0.102354, 3.066718, 46.648285]]}}, "run_times": ["r²SCAN relaxation of a strained layer in the DFT code, 4 runs (20 atoms): 25 to 68 s each on 16 vCPUs (AMD EPYC, Intel Xeon).", "r²SCAN bands and permittivity of a strained layer in the DFT code, 2 runs (20 atoms): 63 to 109 s each on 16 vCPUs (AMD EPYC).", "r²SCAN, HSE06, dielectric-dependent hybrid and spin–orbit levels of a strained layer in the DFT code, 2 runs (20 atoms): 196 to 239 s each on 16 vCPUs (AMD EPYC, Intel Xeon).", "r²SCAN relaxation of the superlattice (120 atoms): 164 s on 16 vCPUs (AMD EPYC)."]}